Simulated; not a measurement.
{"formula": "Pd5Au4In", "space_group": "P4/mmm", "property": "electric field gradients and quadrupole couplings", "method": {"name": "r²SCAN", "program": "our DFT code", "known_error": "These runs use's own PAW data, which differ from the ground state's."}, "notes": ["The gradients are for atoms at rest. Vzz is the tensor's principal value of largest size. A coupling is the size of eQVzz/h, for the isotope's tabulated quadrupole moment Q (Stone, IAEA, INDC(NDS)-0833, 2021). A site's number counts its element's sites in the structure's order.", "Spin–orbit coupling is left out, which can move the gradients at and beside Au and In. In our tests it moved some heavy elements' by next to nothing, and Bi's in Bi₂Se₃ by over half."], "caution": "Some of these results are doubtful; see the notes after them.", "structure": {"cell": {"a": 3.287, "c": 15.238}, "sites": [["Pd", "1a", 0, 0, 0], ["Pd", "2g", 0, 0, 0.1997], ["Pd", "2g", 0, 0, 0.402], ["Au", "2h", 0.5, 0.5, 0.0993], ["Au", "2h", 0.5, 0.5, 0.2976], ["In", "1d", 0.5, 0.5, 0.5]], "relaxed_in": "r²SCAN", "starting_structure": "a calculated one from the Alexandria database"}, "values": {"sites": {"Pd1": {"Vzz_1e21_V_per_m2": -0.26, "asymmetry": 0.0, "isotope": "105Pd", "quadrupole_coupling_size_MHz": 4.15, "highest_NQR_line_MHz": 1.25}, "Pd2": {"Vzz_1e21_V_per_m2": null}, "Pd3": {"Vzz_1e21_V_per_m2": -2.57, "asymmetry": 0.0, "isotope": "105Pd", "quadrupole_coupling_size_MHz": 41.0, "highest_NQR_line_MHz": 12.3}, "Au1": {"Vzz_1e21_V_per_m2": -1.4, "asymmetry": 0.0, "Vzz_axis": "along c (towards a neighbouring Au)", "isotope": "197Au", "quadrupole_coupling_size_MHz": 18.5, "highest_NQR_line_MHz": 9.26}, "Au2": {"Vzz_1e21_V_per_m2": 0.51, "asymmetry": 0.0, "Vzz_axis": "along c (along its bonds to Au and In)", "isotope": "197Au", "quadrupole_coupling_size_MHz": 6.7, "highest_NQR_line_MHz": 3.35}, "In": {"Vzz_1e21_V_per_m2": 1.94, "asymmetry": 0.0, "isotope": "115In", "quadrupole_coupling_size_MHz": 36.2, "highest_NQR_line_MHz": 6.04}}}, "ground_state": {"method": "r²SCAN", "program": "our DFT code", "energy_above_hull_meV_per_atom": 36, "magnetic_order": "none"}, "notes_on_the_results": {"notes": ["In 10²¹ V/m², Vzz comes out as +0.28 (asymmetry 0.00) at Pd2. That isn't given as a value, since it changes much with the k-points.", "By Löwdin's projections in our DFT code, Au1's d orbitals hold 9.75 electrons, and dxy + dx²−y² − (dxz + dyz)/2 − dz² is +0.01, with z along the axis of Vzz; Au2's d orbitals hold 9.75 electrons, and dxy + dx²−y² − (dxz + dyz)/2 − dz² is +0.03, with z along the axis of Vzz. These counts move charge from anions to cations, so they compare only between sites with like neighbours, and to about 0.03 electron. A positive imbalance makes Vzz more positive, but uneven p orbitals, which aren't counted, often outweigh it.", "The gradient at Pd1 and Pd3 is what is left of large parts that cancel. In our repeats of gradients over 0.3 × 10²¹ V/m² that passed our other checks, our DFT code's and VASP's sizes differed by over a quarter at 3 of 36 sites of Pd.", "The gradient at Au1 and Au2 is less sure than the known error says. Those of linear gold(I) were 11 to 38% too small, and those of square-planar gold(III) up to 1.9 mm/s off, most of all where the measured one is near zero.", "At Pd1, Pd3 and In, a coarser mesh of k-points may change the gradient by up to a quarter, or by 0.04 × 10²¹ V/m² where it is small."]}, "run_times": {"this_property": ["Our DFT code, r²SCAN single point with electric field gradients (10 atoms, 2,400 k-points): 2.8 min on 4 vCPUs (Intel Xeon).", "Our DFT code, r²SCAN single point with electric field gradients on a coarser k-mesh as a check (10 atoms, 1,176 k-points): 48 s on 4 vCPUs (Intel Xeon).", "Our DFT code, r²SCAN single point (10 atoms, 512 k-points): 26 s on 4 vCPUs (AMD EPYC).", "Together these used 16 vCPU-minutes."]}}